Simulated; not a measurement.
{"material": "amorphous Si₄₆Mg₂₂Al₁₇Zr₁₅ oxide", "nominal_atomic_percent": {"Al": 6.31, "Mg": 8.16, "O": 62.89, "Si": 17.07, "Zr": 5.57}, "how_its_cells_were_made": "The learned potential PET-MAD-S 1.6 cooled 6 melts of about 99 atoms (starting temperature 3700 to 4300 K) at 82 to 94 K/ps, with its pressure corrected to DFT's, to 45% of their starting temperature, and then to 300 K in a few ps. VASP, in r²SCAN+rVV10 without spin, then relaxed each glass's atoms and volume at 0 K. Springs kept the hot anions from pairing. So fast a quench leaves more disorder than a real glass has, and the composition may really crystallise or unmix.", "cell": "Number 5 of 6. One cell's values scatter about the glass's.", "atoms_in_the_cell": {"Al": 6, "Mg": 8, "O": 61, "Si": 16, "Zr": 6}, "structure": {"method": "A learned potential's quench, last relaxed in r²SCAN+rVV10 by our DFT code.", "cubic_cell_side_angstrom": 10.719, "positions_angstrom": {"Al": [[8.23, 7.21, 1.12], [2.18, 5.14, 10.23], [7.72, 8.46, 4.17], [10.62, 0.13, 0.64], [4.08, 7.03, 5.89], [8.43, 4.62, 2.99]], "Mg": [[2.17, 10.49, 10.01], [5.47, 3.67, 5.41], [7.59, 0.04, 6.77], [8.78, 5.86, 9.55], [6.88, 3.18, 8.07], [9.54, 6.79, 6.4], [0.34, 9.9, 3.69], [1.41, 6.41, 7.57]], "O": [[3.32, 4.95, 8.92], [7.85, 6.97, 5.3], [5.3, 5.91, 5.36], [9.07, 3.27, 3.99], [2.31, 9.41, 0.95], [4.32, 8.55, 5.04], [0.17, 9.6, 10.24], [4.35, 10.12, 8.7], [10.42, 0.38, 2.36], [5.02, 3.55, 7.3], [9.49, 8.55, 3.95], [0.48, 7.91, 2.18], [3.27, 2.36, 9.04], [2.58, 5.91, 3.25], [2.18, 3.77, 0.56], [9.7, 7.01, 0.16], [0.38, 7.98, 6.83], [4.11, 7.57, 7.56], [6.34, 10.47, 10.46], [5.46, 2.64, 1.66], [1.37, 0.65, 8.38], [0.23, 6.43, 4.44], [6.7, 9.3, 7.99], [8.34, 9.01, 9.89], [10.68, 3.02, 1.74], [8.75, 4.03, 8.71], [6.55, 1.09, 8.12], [0.98, 6.17, 9.47], [1.22, 1.27, 0.29], [4.0, 7.88, 2.26], [9.12, 9.76, 7.46], [2.14, 2.57, 6.74], [9.05, 6.28, 2.62], [9.87, 2.77, 6.61], [4.32, 10.51, 2.32], [3.82, 3.16, 4.39], [8.49, 7.17, 8.07], [7.28, 6.0, 0.3], [7.07, 9.91, 4.94], [7.61, 0.7, 2.78], [1.19, 4.07, 4.56], [8.31, 1.23, 5.34], [0.63, 3.22, 8.73], [7.41, 3.57, 6.15], [8.82, 0.58, 0.39], [10.53, 5.25, 7.13], [2.7, 9.62, 6.61], [2.49, 6.17, 5.82], [3.48, 0.6, 4.83], [5.6, 3.7, 9.7], [6.89, 4.87, 3.72], [0.6, 0.12, 5.4], [2.51, 6.47, 0.67], [2.31, 9.38, 3.67], [7.87, 8.91, 1.57], [4.68, 5.4, 1.67], [2.31, 2.0, 2.59], [8.02, 3.67, 1.57], [5.91, 1.68, 4.49], [2.17, 8.75, 8.94], [6.54, 7.47, 3.33]], "Si": [[8.22, 8.7, 8.34], [5.94, 10.51, 8.88], [7.79, 9.98, 0.34], [8.67, 2.83, 5.53], [3.43, 8.94, 7.97], [10.24, 7.26, 3.25], [1.46, 2.56, 1.3], [4.26, 3.66, 8.69], [1.67, 5.58, 4.53], [3.26, 9.75, 5.03], [3.47, 6.4, 1.99], [1.83, 2.2, 8.26], [10.12, 3.86, 7.83], [3.26, 9.31, 2.24], [7.13, 0.68, 4.28], [6.59, 6.29, 4.44]], "Zr": [[4.42, 1.7, 2.98], [2.1, 2.31, 4.83], [0.85, 7.78, 0.07], [0.51, 9.9, 7.11], [9.04, 1.95, 2.07], [6.09, 4.34, 0.84]]}}, "density": {"method": "The volume that VASP's r²SCAN+rVV10 gave after the learned potential's quench.", "known_error": "It was 4% from the measured density (root mean square) in 45 oxide glasses and dense films.", "g_per_cm3": 3.14}, "thermal_conductivity": {"method": "Calculated by the harmonic theory of Allen and Feldman, in r²SCAN+rVV10 without spin, by our plane-wave PAW DFT code. That relaxed the cell's atoms again at its volume, to 0.003 eV/Å, and found its force constants by perturbation theory, at 500 eV and Γ. They were interpolated to 4×4×4 wavevectors, with the long-ranged forces of the Born charges. A mode's diffusivity sums its couplings to the others by the heat flux, and we gave that sum's delta function a Gaussian's standard deviation of 1.4 meV, which is four spacings of the lower half of the modes. The modes have Bose–Einstein statistics, and the structure is frozen at every temperature. Anharmonicity, the long free paths of sound waves, any electrons' heat and a film's interfaces are left out.", "known_error": "It usually reads low, and it failed its check on films. For about 55 bulk oxide glasses at room temperature, it gave a median 0.8 of the measured value, and 0.65 to 1.1 for eight in ten. About a quarter of those were measured as diffusivities, which we multiplied by our own heat capacities. For 19 oxide and nitride films the median was 0.8 too, but that range was 0.5 to 1.6, and it predicted the changes between one laboratory's films no better than assuming none. In–Zn and In–Ga–Zn oxides read 0.45 to 0.75, and no oxide of Hf or Zr could be checked. Other temperatures are nearly unchecked, and the cold values can be much lower still, as Si₃N₄'s was at 100 K.", "at_300_k_w_per_m_k": 0.892, "along_x_y_and_z_at_300_k_w_per_m_k": [0.887, 0.897, 0.89], "by_temperature_w_per_m_k": {"100 K": 0.434, "150 K": 0.613, "200 K": 0.738, "250 K": 0.827, "300 K": 0.892, "400 K": 0.978, "500 K": 1.03, "600 K": 1.06}}, "dielectric_response": {"method": "Perturbation theory in r²SCAN+rVV10 by our DFT code, on a shifted 2×2×2 mesh, with the ions' part from the harmonic modes at Γ. One soft mode can dominate that part in a cell.", "known_error": "These weren't themselves checked against measurements. In 356 oxide cells both constants were a median 2% above those of a method in VASP, whose static constant erred by about 25% against measured oxides. That one was 1.6 to 1.8 times too high for five of nine films with much La or Zr, and only 0.4 to 0.6 of the four highest measured constants, those of Nb₂O₅, SrTa₂O₆, LaLuO₃ and a bismuth borate.", "electronic_dielectric_constant": 2.8, "static_dielectric_constant": 8.52, "mean_born_charges_e": {"Al": 2.69, "Mg": 2.1, "O": -1.84, "Si": 3.25, "Zr": 4.59}}, "run_times": ["r²SCAN+rVV10 relaxation, perturbation theory with a field and Allen–Feldman sums in our DFT code (97 atoms): 421 s on 16 vCPUs (AMD EPYC)."]}